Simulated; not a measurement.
{"formula": "Sr2Pd4GeAs3", "space_group": "P-4m2", "property": "orbital make-up of the electronic states", "method": {"name": "r²SCAN, with Löwdin's projections of the states", "program": "our DFT code", "known_error": "In our tests on 61 crystals, our DFT code and VASP agreed within 0.05 eV on a centre and 1 point on a share nine times in ten, but another choice of orbitals often changes a share by 10 to 60% of itself, and typically moves a centre by 0.1 eV, or by 0.3 for an early metal's d and 0.7 for a metal's p."}, "notes": ["Our DFT code projects the states on free atoms' orbitals, made orthogonal by Löwdin's method, and our own script averages over energy, so counts and shares are approximate.", "A shell's centre is the mean energy of the middle 80% of its filled states, over all its element's atoms, and its marks are the means around their 10% and 90% points. Its count includes its share of the bonds, so a formally empty shell has one too.", "Energies are from the Fermi level, and states are counted down to −12 eV, or −17 for Ge 4s, Ge 4p, As 4s and As 4p. A shell may have gaps between its marks, so its centre is a mean and needn't be a level. Weight in a distant band can pull a mark far out, and the centre too.", "Densities of states are of both spins, and are converged to about 5%, except beside narrow peaks and in dips. Those at the Fermi level are averaged over about 0.1 eV, so beside a steep edge they take in its tail.", "The rest of the states lies in shells that aren't named, such as most elements' outer s, or in no orbital, as between the atoms. Most metals' empty p shells aren't projected on, so their neighbours' counts and shares take in part of that weight.", "The empty d shell of Sr is projected on for the shares, and not for the counts.", "The d shell of Sr is wide enough to take in part of the neighbours' states, so its weight at the Fermi level can be too high."], "values": {"filled_shells": {"Pd 4d": {"electrons_per_atom": 9.3, "centre_eV": -3.38, "lower_mark_eV": -5.1, "upper_mark_eV": -1.5}, "Ge 4s": {"electrons_per_atom": 1.6, "centre_eV": -8.36, "lower_mark_eV": -10.1, "upper_mark_eV": -1.7}, "Ge 4p": {"electrons_per_atom": 2.9, "centre_eV": -3.14, "lower_mark_eV": -6.5, "upper_mark_eV": -0.5}, "As 4s": {"electrons_per_atom": 1.7, "centre_eV": -11.37, "lower_mark_eV": -12.1, "upper_mark_eV": -5.3}, "As 4p": {"electrons_per_atom": 3.9, "centre_eV": -3.52, "lower_mark_eV": -5.5, "upper_mark_eV": -0.5}}, "states_at_the_fermi_level_per_eV_per_atom": 0.55, "mean_states_per_eV_per_atom_in_ranges_from_the_fermi_level": {"−1.5 to 0 eV": 0.56, "−0.3 to 0 eV": 0.57, "0 to 0.3 eV": 0.47, "0 to 1.5 eV": 0.35}, "shares_at_the_fermi_level_percent": {"As 4p": 35, "Pd 4d": 32, "Sr 4d": 14, "Ge 4p": 8, "As 4s": 3, "Ge 4s": 3, "the rest": 6}, "states_at_the_fermi_level_per_eV_per_atom_of_its_element": {"Sr 4d": 0.38, "Pd 4d": 0.44, "Ge 4s": 0.14, "Ge 4p": 0.43, "As 4s": 0.057, "As 4p": 0.65}}, "structure": {"cell": {"a": 4.399, "c": 10.268}, "sites": [["Sr", "2g", 0, 0.5, 0.2483], ["Pd", "1a", 0, 0, 0], ["Pd", "1b", 0.5, 0.5, 0], ["Pd", "2g", 0, 0.5, 0.625], ["Ge", "1c", 0.5, 0.5, 0.5], ["As", "1d", 0, 0, 0.5], ["As", "2g", 0, 0.5, 0.8696]], "relaxed_in": "r²SCAN", "starting_structure": "a calculated one from the Alexandria database"}, "ground_state": {"method": "r²SCAN", "program": "our DFT code", "energy_above_hull_meV_per_atom": 46, "magnetic_order": "none"}, "notes_on_the_results": {"notes": ["Within 1.5 eV of the Fermi level the density of states, per eV and atom and averaged over about 0.1 eV, is highest (0.74) at −0.75 eV. Within 1.5 eV of the Fermi level it is lowest (0.27) at the upper end of that range."]}, "run_times": {"this_property": ["Our DFT code, r²SCAN single point with density of states, 2 runs (10 atoms, 256 k-points, 1,575-point k-mesh for the density of states): 33 to 36 s each on 16 vCPUs (AMD EPYC).", "Of these, the runs added for the analysis of the shells (methods run: r²SCAN) used 9.6 vCPU-minutes.", "Of these, the runs added for the analysis of the Fermi level (methods run: r²SCAN) used 8.8 vCPU-minutes.", "A calculation may also rest on runs that weren't added for it."]}}